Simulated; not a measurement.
{"formula": "TlDyS2", "space_group": "R-3m", "property": "lattice thermal conductivity", "of": {"temperature_K": 600}, "method": {"name": "the phonons' Boltzmann equation with three-phonon, four-phonon and isotope scattering, and wave-like tunnelling between branches, on forces from r²SCAN+rVV10", "program": "Our DFT code, phono3py 4.13 and FourPhonon 1.3, with our own scripts for the force constants", "known_error": "In our tests near 300 K, some in PBEsol, crystals that were too anharmonic for this method or had imaginary modes came out at 0.3 to 4 times the measured value."}, "notes": ["The crystal is taken as perfectly ordered, and any mixing of its elements on one kind of site, as in a solid solution, would usually lower the conductivity, and greatly if their masses differ widely.", "Wavevectors q are in the reciprocal axes of the conventional cell.", "The vibrations are calculated without spin–orbit coupling, which can shift them with such heavy atoms.", "Our tests of these vibrations against measurement had no crystal with a partly filled 4f shell in the core.", "The remaining notes are on the crystal's structure and ground state.", "Dy is calculated as trivalent, with its 4f electrons held in the core, so their moment and levels are left out. Its PAW file is pslibrary's, regenerated with an added f projector that was set by agreement with VASP.", "The gap in r²SCAN+rVV10 is typically 20 to 30% too narrow, by our tests.", "With spin–orbit coupling a gap in r²SCAN+rVV10 is usually too narrow, so it needn't be nearer the real one than the gap without.", "The ground state's values with spin–orbit coupling are our DFT code's without it, plus the changes that VASP finds in r²SCAN, since our DFT code can't add it with our PAW files that hold 4f electrons in the core."], "caution": "Some of these results are doubtful; see the notes after them.", "structure": {"cell": {"a": 3.984, "c": 22.374}, "sites": [["Tl", "3a", 0, 0, 0], ["Dy", "3b", 0, 0, 0.5], ["S", "6c", 0, 0, 0.2333]], "relaxed_in": "r²SCAN+rVV10", "starting_structure": "a calculated one from the Materials Project"}, "values": {"conductivity_W_per_m_K": null}, "ground_state": {"method": "r²SCAN+rVV10", "program": "our DFT code", "energy_above_hull_meV_per_atom": 0, "magnetic_order_without_4f_moments": "none"}, "notes_on_the_results": {"notes": ["The conductivity isn't settled, since at 600 K the calculated widths of its phonons are on average 10.4% of their frequencies, and we trust this perturbation theory only up to 8%. Without four-phonon scattering, whose calculated rates are unsure once they are so high, the mean width would be 4.8%. The fitted force constants give no imaginary phonon.", "The solution itself came to 0.95 W/(m K), as a mean over directions. That and the figures below may be far off, and count as no values. In our tests, crystals that were too anharmonic mostly came out at 0.4 to 0.9 times their measured conductivities, but CuI at 4 times. The force constants were fitted to the forces in 108 randomly displaced supercells, with Born charges found by perturbation theory in our DFT code with r²SCAN.", "By direction, the solution came to 1.10 W/(m K) in the plane of a and b, and 0.65 along c.", "The heat capacity is 1.59 MJ/(m³ K). In displacements as large as classical thermal motion's, the cubic forces are 29% of the harmonic ones. The strongest bonds set that figure, which says little of a loosely held atom. Over all the modes, most of which carry little heat, the phonons' widths are on average 10.4% of their frequencies, and would be 4.8% without four-phonon scattering. Four-phonon collisions make 31% of the scattering of those that carry the heat.", "Half of the heat is carried by phonons below 68 cm⁻¹, and nine tenths below 131, in a spectrum that reaches 290 and whose widest gap runs from 141 to 178. Half is carried by free paths of over 4.9 nm, in modes that hold 3.1% of the heat capacity. Half is carried by phonons that are faster than 1.8 km/s, and half by those that live longer than 2.5 ps. These medians follow whichever modes still carry the heat, so more scattering can raise them.", "By frequency, in steps of 25 cm⁻¹ from zero, the shares of the heat are 26, 12, 14, 21, 15, 3, 0, 2 and 4%, with 3% above 225. By branch, counted from the lowest at each wavevector, the first 6 carry 14, 11, 14, 9, 21 and 23%, and the other 6 together 9%.", "These are the 8 modes with the largest shares of the heat on this mesh of 3,969 wavevectors, each with its number of equivalent wavevectors, its frequency, speed and lifetime, and their joint share: branch 3 at q = (0, 0, 1/3), ×2, 18 cm⁻¹, 3.6 km/s, 52 ps, 3.5%; branch 1 at q = (0, 1/21, 1/3), ×6, 14 cm⁻¹, 2.0 km/s, 46 ps, 2.2%; branch 3 at q = (1/21, 0, 0), ×6, 17 cm⁻¹, 3.6 km/s, 14 ps, 2.2%; branch 2 at q = (1/21, 0, 0), ×6, 10 cm⁻¹, 2.2 km/s, 31 ps, 2.0%; branch 3 at q = (0, 1/21, 1/3), ×6, 23 cm⁻¹, 3.2 km/s, 15 ps, 1.8%; branch 2 at q = (1/21, 0, 1/3), ×6, 14 cm⁻¹, 2.1 km/s, 34 ps, 1.8%; branch 1 at q = (1/21, 1/21, 1/3), ×12, 18 cm⁻¹, 2.0 km/s, 16 ps, 1.1%; branch 2 at q = (1/21, 1/21, 1/3), ×12, 19 cm⁻¹, 2.0 km/s, 13 ps, 1.0%. The modes nearest Γ also stand for the longer waves that the mesh misses, so their shares, and those of the lowest frequencies, depend on the mesh. The four-phonon rates are sampled at random, so the lifetime and share of a mode that is scattered mostly that way can be far off.", "It would be 51% higher without four-phonon scattering, the same with one isotope of each element, and the same by relaxation times. Tunnelling between modes gives 14% of it, or 0.13 W/(m K), which is left out of the shares of the heat above. Our own correction for the longest sound waves, which phono3py's mesh samples poorly, gives 6% of the conductivity. In grains of 100 nm, whose walls scatter every phonon, it is 0.84 W/(m K), or 88% as much. Of the heat in those grains, tunnelling aside, half is carried below 83 cm⁻¹ and nine tenths below 138, and the lowest three branches carry 31%. With the bulk crystal's tunnelling, the conductivity within such a grain is 1.01 W/(m K) along a, 1.01 along b and 0.51 along c. Tunnelling isn't calculated again for the mean values without four-phonon scattering, with one isotope of each element and in grains, but is held at 0.13 W/(m K).", "By the fitted force constants, the lowest optical mode at Γ is 45 cm⁻¹, moving the atoms mostly perpendicular to c, with 52% of its kinetic energy on Tl and 38% on Dy; and the lowest mode of the waves that double the cell, at q = (0, 0, 3/2), is 32 cm⁻¹, moving the atoms mostly perpendicular to c, with 100% of its kinetic energy on Tl. Under 40 cm⁻¹ the fit can be off by tens of cm⁻¹, and can hide a weak instability.", "At 600 K its phonons are strongly damped. Heat then also shifts their frequencies, which is left out, and can change the value by a third or more. The 4f levels of Dy, which scatter phonons and hold heat in a real crystal, are left out.", "A separate calculation of its harmonic spectrum, by frozen waves, found no imaginary mode at its own wavevectors.", "The remaining notes are on the crystal's structure and ground state.", "The ground state's band edges weren't searched for again with spin–orbit coupling, so its gap with that may be too wide."]}, "run_times": {"this_property": ["Drawing of randomly displaced supercells: 1 s on 4 vCPUs (AMD EPYC).", "Our DFT code, r²SCAN+rVV10 single point, 48 runs: from 6 s (32 atoms, 2×2×2 k-mesh) to 22 s (32 atoms, 24 k-points) on 16 vCPUs (AMD EPYC), summing to 9.3 min.", "Our DFT code, r²SCAN+rVV10 single point, 64 runs: from 9 s (16 atoms, 2×2×2 k-mesh) to 25 s (20 atoms, 18 k-points) on 4 vCPUs (AMD EPYC), summing to 18 min.", "Our DFT code, r²SCAN DFPT permittivity and Born charges with their ground state (4 atoms, 196 k-points, 256-point k-mesh for the field's response in a reduced basis, 1,920-point k-mesh for the sum of the electric susceptibility): 2.7 min on 4 vCPUs (AMD EPYC).", "phono3py and FourPhonon, phonon Boltzmann transport with three-phonon scattering and randomly sampled four-phonon processes, after a fit of force constants to given forces (4 atoms, 3,969 three-phonon q-points): 3.9 min on 16 vCPUs (AMD EPYC).", "Together these used 4.9 vCPU-hours."]}}